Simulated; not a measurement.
{"formula": "BaPtSi3", "space_group": "I4mm", "property": "surface energy and work function", "of": {"face": "(0 0 1)", "terminations": ["half a plane of Ba, with Si at 1.08 Å beneath it as cut", "half a plane of Ba, with Pt at 1.50 Å beneath it as cut"]}, "method": {"name": "r²SCAN on a slab", "program": "dft", "known_error": "In our r²SCAN tests, work functions were 0.2 eV too low on average and up to 0.7 (37 faces of 16 crystals), and five elements' mean surface energies within 21% of measurement; compounds' are untested."}, "notes": ["The surface stress is rough: in our test on one face of a metal, it went from 0.8 to 1.9 N/m with the mesh and the thickness.", "The cut leaves half of one plane on each side, and a face that ends in a whole plane can have very different values.", "The cut breaks 30.7 Ba–Si (3.31 to 3.40 Å), 12.8 Ba–Pt (3.47 to 3.54 Å) and 5.1 Pt–Si (2.58 Å) bonds per nm², for the two new faces together.", "The slab's two sides differ, so its energy and stress are their means, and any pair of numbers is in the order of the terminations.", "The slab is bare and stoichiometric. A learned potential (PET-OMat) chose its cut and starting positions, from which r²SCAN relaxed it, with its middle held. A reconstruction may have been missed, and no other thickness was tried.", "The values leave out spin–orbit coupling."], "values": {"mean_surface_energy_J_per_m2": 0.96, "work_function_eV": [1.95, 1.57], "mean_tensile_surface_stress_averaged_over_directions_N_per_m": 0.4, "outer_atoms_move_out_from_slab_middle_A": [{"Ba": -0.04}, {"Ba": -0.16}]}, "structure": {"cell": {"a": 4.423, "c": 10.081}, "sites": [["Ba", "2a", 0, 0, 0], ["Pt", "2a", 0, 0, 0.3513], ["Si", "2a", 0, 0, 0.6074], ["Si", "4b", 0, 0.5, 0.2444]], "relaxed_in": "r²SCAN", "starting_structure": "a calculated one from the Materials Project", "slab": {"atoms": 30, "thickness_A": 15.1, "surface_cell": {"a": 6.26, "b": 6.26, "gamma": 90.0}}}, "ground_state": {"method": "r²SCAN", "program": "dft", "energy_above_hull_meV_per_atom": 14, "magnetic_order": "none"}, "notes_on_the_results": {"notes": ["Another cut of this face gives 1.03 J/m², as the mean of its two sides."]}, "run_times": {"this_property": ["The learned potential PET-OMat, first guess at the structure, which DFT may not use (5 atoms): 10 s on 4 vCPUs (AMD EPYC).", "The learned potential PET-OMat, screening and relaxations of candidate slabs, 4 runs (at most 112 atoms): from 25 s (1 face) to 3.8 min (12 faces) on 16 vCPUs (AMD EPYC), summing to 5.2 min.", "r²SCAN relaxation in a fixed cell, 5 runs (cell with vacuum, 5 steps): from 13 s (15 atoms, 81 k-points) to 79 s (40 atoms, 35 k-points) on 16 vCPUs (AMD EPYC), summing to 3.5 min.", "r²SCAN single point, 6 runs: from 23 s (10 atoms, 1,053 k-points) to 75 s (40 atoms, 70 k-points, cell with vacuum) on 16 vCPUs (AMD EPYC), summing to 4.4 min.", "r²SCAN single point, 4 runs: from 27 s (5 atoms, 13×13×13 k-mesh) to 53 s (5 atoms, 2,340 k-points) on 4 vCPUs (AMD EPYC), summing to 2.9 min.", "Together these used 3.7 vCPU-hours.", "These runs were for 5 cuts of its faces together."]}}